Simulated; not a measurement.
{"formula": "C5H5CoN5O3", "space_group": "P-1", "property": "magnetic ground state among collinear orders", "method": {"name": "r²SCAN+rVV10", "program": "dft", "known_error": "On insulators without a U in our tests, it told rightly whether a magnet has a net moment or is an antiferromagnet in 124 of 135, missed measured ordered moments by 0.4 μB on average, and gave an order to 9 of 22 that really have none. Its competing phases and elements may have used one too. Put on one zero, their energies agreed within 0.13 meV per atom in nine of ten, but about one magnetic run in fifty ended in another state."}, "notes": ["The moments are spins alone, and a site's is that within a sphere whose radius is about 0.4 of its atom's shortest bond.", "A label such as O1 counts that element's sites, in the structure's order.", "r²SCAN makes azides too stable beside N₂. So an azide can seem stable though the real one would release energy by giving off N₂.", "Without a U, the gap in r²SCAN+rVV10 of a compound with moments on an open d shell can be several times too narrow."], "caution": "Some of these results are doubtful; see the notes after them.", "values": {"magnetic_order": "antiferromagnetic", "kind_of_order_is_decided_in_this_method": true, "net_moment_μB_per_formula_unit": 0.0, "site_moments_μB": {"Co": [2.55, -2.55], "O1": [0.04, -0.04], "N3": [0.04, -0.04], "N4": [0.05, -0.05], "N5": [0.04, -0.04]}, "list_of_orders": [{"order": "the ground state's order (spins opposed in none of the Co–Co pairs at 3.35 Å, all at 4.82 Å, all at 6.96 Å and 1/3 at 7.00 Å)", "energy_meV_per_magnetic_atom": -1.7}, {"order": "spins opposed in none of the Co–Co pairs at 3.35 Å, none at 4.82 Å, all at 6.96 Å and none at 7.00 Å", "energy_meV_per_magnetic_atom": -1.7}, {"order": "spins opposed in none of the Co–Co pairs at 3.35 Å, all at 4.82 Å, all at 6.96 Å and 2/3 at 7.00 Å", "energy_meV_per_magnetic_atom": -1.4}, {"order": "spins opposed in none of the Co–Co pairs at 3.35 Å, none at 4.82 Å, all at 6.96 Å and all at 7.00 Å", "energy_meV_per_magnetic_atom": -1.4}, {"order": "parallel spins", "energy_meV_per_magnetic_atom": 0}, {"order": "spins opposed in all of the Co–Co pairs at 3.35 Å, all at 4.82 Å, all at 6.96 Å and 2/3 at 7.00 Å", "energy_meV_per_magnetic_atom": 9.0}]}, "structure": {"cell": {"a": 6.96, "b": 6.993, "c": 7.957, "alpha": 105.83, "beta": 95.57, "gamma": 101.64}, "sites": [["Co", "2i", 0.0613, 0.0427, 0.2179], ["C", "2i", 0.2697, 0.7711, 0.3375], ["C", "2i", 0.3022, 0.8096, 0.7923], ["C", "2i", 0.3792, 0.1054, 0.7169], ["C", "2i", 0.4247, 0.9108, 0.279], ["C", "2i", 0.4985, 0.797, 0.8017], ["O", "2i", 0.097, 0.8083, 0.3266], ["O", "2i", 0.1374, 0.292, 0.4456], ["O", "2i", 0.3196, 0.6396, 0.3979], ["N", "2i", 0.0551, 0.1992, 0.03], ["N", "2i", 0.1577, 0.3503, 0.0129], ["N", "2i", 0.2425, 0.9667, 0.7564], ["N", "2i", 0.2539, 0.4926, 0.9902], ["N", "2i", 0.3639, 0.0603, 0.23], ["H", "2i", 0.0489, 0.2922, 0.5344], ["H", "2i", 0.1934, 0.4313, 0.44], ["H", "2i", 0.1919, 0.6939, 0.8193], ["H", "2i", 0.333, 0.2285, 0.6787], ["H", "2i", 0.4575, 0.3303, 0.1662]], "relaxed_in": "r²SCAN+rVV10", "starting_structure": "a measured one from the Crystallography Open Database"}, "ground_state": {"method": "r²SCAN+rVV10", "program": "dft", "energy_above_hull_meV_per_atom": 248}, "notes_on_the_results": {"notes": ["By their coarse meshes of k-points, the list's energies can be several meV off.", "Spins are parallel out to 3.35 Å, and opposed in all of the Co–Co pairs at 4.82 Å. The spins form (101) layers 2.1 to 2.6 Å apart, two up and two down.", "This is the lowest state found from 17 collinear starts. The list's distances and energies, per Co, are from rougher runs with fewer k-points, on the structure relaxed from parallel spins. With the two compared states relaxed and with the full k-points, this state lies 1.7 meV per Co below parallel spins. The list leaves out further states, from 0.0 up."]}}